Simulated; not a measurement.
{"material": "InAs₀.₆₈₇₅P₀.₃₁₂₅/CdSe on In₀.₁₂₅Ga₀.₈₇₅Sb(110)", "family": "junctions between semiconductors of different families", "design": {"substrate": "In0.125Ga0.875Sb", "face": "110", "first": "InAs0.6875P0.3125", "second": "CdSe"}, "junction": "InAs₀.₆₈₇₅P₀.₃₁₂₅/CdSe on In₀.₁₂₅Ga₀.₈₇₅Sb(110)", "substrate": "In0.125Ga0.875Sb", "face": "110", "method": "VASP. Each layer is strained to the substrate's lattice and relaxed in r²SCAN+rVV10. Its band edges are HSE06's, plus the shift that spin–orbit coupling gives the valence edge in r²SCAN. A superlattice of the two, relaxed in r²SCAN, lines them up. An alloy's conduction edge is the centre of its lowest unfolded valley. Its valence edge comes from the centre of its cell's three top levels, split again by the standard three-band formula, with its parents' calculated splitting under this strain and the cell's own strength of spin–orbit coupling.", "check_against_measurements": {"summary": "Against 14 measured junctions between families, the barrier for holes missed by 0.38 eV on average and by up to 0.75. Ten have germanium or its tin alloy as one side, six of them from one laboratory, and all ten steps came out too large in size. Only two join a III–V to a II–VI, and both came out about 0.2 eV too small. The other two, with silicon and copper chloride, came out 0.6 eV too small, and silicon-rich layers were left out of these rules after that was seen. Ten were measured on (001), where the offset depends on the interface's make-up, and all were calculated on (110). Barriers for electrons missed by 0.34 on average, their changes were no better than predicting none, and the gaps weren't scored.", "properties": {"barrier for holes": {"bar": "missed, with values 0.38 eV off on average against a bar of 0.34, though its error in a change is 0.17 where predicting no change has 0.49", "least_change_taken_as_resolved": "0.65 eV"}}, "failed": {"barrier for electrons": "an error in a change of 0.34 eV, against a bar of 0.17 and 0.33 for predicting no change"}}, "limits": "The atoms are at rest and the interfaces abrupt. Each layer is taken as coherent and uniform, whether or not it could be grown so. This method's gaps are mostly too small, by up to about 0.3 eV in cubic III–V compounds, 0.5 in cubic II–VI ones and 0.9 in ZnO, so it can close a narrow gap that is really open. Real interfaces between families mix and dope each other, which is left out. Against the centre of the top levels in cells of 256 atoms, in r²SCAN without spin–orbit coupling, an alloy's valence edge was mostly within 0.04 eV, but up to 0.12 too low in alloys of very unlike anions, whose highest, partly localised level lay up to 0.18 above it. The small cell also mixes the valleys, so the conduction edge can lie 0.3 eV above the cell's lowest level, and is then uncertain by about 0.1.", "definition": "A barrier is the step in energy that a carrier meets in passing from the first layer into the second, as the mean of the superlattice's two interfaces. For electrons it is the second layer's conduction edge less the first's, and for holes the first layer's valence edge less the second's.", "barriers_eV": {"HSE06": {"electrons": 0.298, "holes": 0.81}, "HSE06 with spin–orbit coupling": {"electrons": 0.298, "holes": 0.746}}, "alignment_as_calculated": "of type I, with both carriers in the first layer, though its smaller barrier is near enough to zero for the method's error to change the type", "first_layer": {"material": "InAs0.6875P0.3125", "cell": "one special quasirandom structure of 32 atoms", "unstrained_a_by_Vegards_law_A": 6.023, "mean_strain_in_plane_percent": 2.29, "strain_along_growth_axis_percent": -1.48, "mean_tensile_stress_in_plane_GPa": 2.7, "mean_bond_lengths_A": {"In–As": 2.655, "In–P": 2.593}, "band_gap_eV": {"HSE06": 0.332, "HSE06 with spin–orbit coupling": 0.299}, "HSE06_valleys_above_conduction_edge_eV": {"Γ": [0.0], "L": [1.03, 1.03, 1.33, 1.32], "X": [1.71, 1.71, 1.67], "Δ": [1.77, 1.77, 1.75]}, "splitting_of_top_two_valence_bands_from_its_parents_under_this_strain_eV": 0.199, "small_cells_own_highest_level_above_the_valence_edge_eV": 0.006, "structure_before_relaxing": {"cell_A": [[8.713, 0.0, 0.0], [0.0, 12.322, 0.0], [0.0, 0.0, 8.403]], "symbols": ["In", "As", "In", "As", "In", "P", "In", "As", "In", "As", "In", "As", "In", "As", "In", "P", "In", "As", "In", "As", "In", "As", "In", "As", "In", "As", "In", "P", "In", "P", "In", "P"], "positions_A": [[0.0, 0.0, 1.05], [0.0, 1.54, 3.151], [2.178, 3.08, 3.151], [2.178, 4.621, 1.05], [0.0, 0.0, 5.252], [0.0, 1.54, 7.352], [2.178, 3.08, 7.352], [2.178, 4.621, 5.252], [0.0, 6.161, 1.05], [0.0, 7.701, 3.151], [2.178, 9.242, 3.151], [2.178, 10.782, 1.05], [0.0, 6.161, 5.252], [0.0, 7.701, 7.352], [2.178, 9.242, 7.352], [2.178, 10.782, 5.252], [4.356, 0.0, 1.05], [4.356, 1.54, 3.151], [6.535, 3.08, 3.151], [6.535, 4.621, 1.05], [4.356, 0.0, 5.252], [4.356, 1.54, 7.352], [6.535, 3.08, 7.352], [6.535, 4.621, 5.252], [4.356, 6.161, 1.05], [4.356, 7.701, 3.151], [6.535, 9.242, 3.151], [6.535, 10.782, 1.05], [4.356, 6.161, 5.252], [4.356, 7.701, 7.352], [6.535, 9.242, 7.352], [6.535, 10.782, 5.252]]}, "structure_after_relaxing": {"cell_A": [[8.713, 0.0, 0.0], [0.0, 12.322, 0.0], [0.0, 0.0, 8.392]], "symbols": ["In", "As", "In", "As", "In", "P", "In", "As", "In", "As", "In", "As", "In", "As", "In", "P", "In", "As", "In", "As", "In", "As", "In", "As", "In", "As", "In", "P", "In", "P", "In", "P"], "positions_A": [[-0.045, -0.029, 1.003], [-0.007, 1.519, 3.156], [2.183, 3.05, 3.146], [2.181, 4.638, 1.032], [-0.002, -0.067, 5.29], [-0.008, 1.513, 7.333], [2.131, 3.001, 7.342], [2.181, 4.638, 5.261], [0.0, 6.165, 1.046], [-0.009, 7.758, 3.153], [2.174, 9.273, 3.189], [2.177, 10.803, 1.035], [-0.006, 6.156, 5.248], [-0.007, 7.761, 7.337], [2.222, 9.227, 7.304], [2.177, 10.798, 5.263], [4.402, -0.056, 1.046], [4.363, 1.52, 3.157], [6.529, 3.06, 3.153], [6.532, 4.638, 1.032], [4.357, -0.094, 5.25], [4.362, 1.525, 7.334], [6.58, 3.01, 7.335], [6.532, 4.639, 5.261], [4.357, 6.196, 1.0], [4.365, 7.755, 3.152], [6.539, 9.31, 3.149], [6.536, 10.795, 1.033], [4.363, 6.187, 5.292], [4.366, 7.756, 7.336], [6.493, 9.264, 7.339], [6.535, 10.798, 5.26]]}}, "second_layer": {"material": "CdSe", "cell": "four atoms", "unstrained_a_by_Vegards_law_A": 6.115, "mean_strain_in_plane_percent": 0.75, "strain_along_growth_axis_percent": -0.79, "mean_tensile_stress_in_plane_GPa": 0.6, "mean_bond_lengths_A": {"Cd–Se": 2.654}, "band_gap_eV": {"HSE06": 1.44, "HSE06 with spin–orbit coupling": 1.342}, "HSE06_valleys_above_conduction_edge_eV": {"Γ": [0.0], "L": [1.81, 1.81, 1.91, 1.91], "X": [2.5, 2.5, 2.5], "Δ": [2.6, 2.6, 2.61]}, "r2SCAN_splitting_of_top_two_valence_bands_eV": 0.048, "structure_before_relaxing": {"cell_A": [[4.356, 0.0, 0.0], [0.0, 6.161, 0.0], [0.0, 0.0, 4.305]], "symbols": ["Cd", "Se", "Cd", "Se"], "positions_A": [[0.0, 0.0, 1.076], [0.0, 1.54, 3.228], [2.178, 3.08, 3.228], [2.178, 4.621, 1.076]]}, "structure_after_relaxing": {"cell_A": [[4.356, 0.0, 0.0], [0.0, 6.161, 0.0], [0.0, 0.0, 4.29]], "symbols": ["Cd", "Se", "Cd", "Se"], "positions_A": [[0.0, -0.01, 1.072], [-0.0, 1.55, 3.217], [2.178, 3.07, 3.217], [2.178, 4.631, 1.072]]}}, "superlattice_before_relaxing": {"cell_A": [[8.713, 0.0, 0.0], [0.0, 12.322, 0.0], [0.0, 0.0, 33.943]], "symbols": ["In", "As", "In", "As", "In", "P", "In", "As", "In", "As", "In", "As", "In", "As", "In", "P", "In", "As", "In", "As", "In", "As", "In", "As", "In", "As", "In", "P", "In", "P", "In", "P", "In", "As", "In", "As", "In", "P", "In", "As", "In", "As", "In", "As", "In", "As", "In", "P", "In", "As", "In", "As", "In", "As", "In", "As", "In", "As", "In", "P", "In", "P", "In", "P", "Cd", "Se", "Cd", "Se", "Cd", "Se", "Cd", "Se", "Cd", "Se", "Cd", "Se", "Cd", "Se", "Cd", "Se", "Cd", "Se", "Cd", "Se", "Cd", "Se", "Cd", "Se", "Cd", "Se", "Cd", "Se", "Cd", "Se", "Cd", "Se", "Cd", "Se", "Cd", "Se", "Cd", "Se", "Cd", "Se", "Cd", "Se", "Cd", "Se", "Cd", "Se", "Cd", "Se", "Cd", "Se", "Cd", "Se", "Cd", "Se", "Cd", "Se", "Cd", "Se", "Cd", "Se", "Cd", "Se", "Cd", "Se"], "positions_A": [[8.668, 12.293, 1.003], [8.706, 1.519, 3.156], [2.183, 3.05, 3.146], [2.181, 4.638, 1.032], [8.711, 12.255, 5.29], [8.705, 1.513, 7.333], [2.131, 3.001, 7.342], [2.181, 4.638, 5.261], [0.0, 6.165, 1.046], [8.704, 7.758, 3.153], [2.174, 9.273, 3.189], [2.177, 10.803, 1.035], [8.707, 6.156, 5.248], [8.706, 7.761, 7.337], [2.222, 9.227, 7.304], [2.177, 10.798, 5.263], [4.402, 12.266, 1.046], [4.363, 1.52, 3.157], [6.529, 3.06, 3.153], [6.532, 4.638, 1.032], [4.357, 12.228, 5.25], [4.362, 1.525, 7.334], [6.58, 3.01, 7.335], [6.532, 4.639, 5.261], [4.357, 6.196, 1.0], [4.365, 7.755, 3.152], [6.539, 9.31, 3.149], [6.536, 10.795, 1.033], [4.363, 6.187, 5.292], [4.366, 7.756, 7.336], [6.493, 9.264, 7.339], [6.535, 10.798, 5.26], [8.668, 12.293, 9.395], [8.706, 1.519, 11.547], [2.183, 3.05, 11.538], [2.181, 4.638, 9.423], [8.711, 12.255, 13.682], [8.705, 1.513, 15.725], [2.131, 3.001, 15.734], [2.181, 4.638, 13.653], [0.0, 6.165, 9.438], [8.704, 7.758, 11.545], [2.174, 9.273, 11.581], [2.177, 10.803, 9.427], [8.707, 6.156, 13.64], [8.706, 7.761, 15.729], [2.222, 9.227, 15.696], [2.177, 10.798, 13.654], [4.402, 12.266, 9.438], [4.363, 1.52, 11.549], [6.529, 3.06, 11.545], [6.532, 4.638, 9.423], [4.357, 12.228, 13.642], [4.362, 1.525, 15.725], [6.58, 3.01, 15.727], [6.532, 4.639, 13.653], [4.357, 6.196, 9.392], [4.365, 7.755, 11.544], [6.539, 9.31, 11.541], [6.536, 10.795, 9.425], [4.363, 6.187, 13.684], [4.366, 7.756, 15.728], [6.493, 9.264, 15.731], [6.535, 10.798, 13.652], [0.0, 12.312, 17.856], [0.0, 1.55, 20.001], [2.178, 3.07, 20.001], [2.178, 4.631, 17.856], [0.0, 12.312, 22.146], [0.0, 1.55, 24.291], [2.178, 3.07, 24.291], [2.178, 4.631, 22.146], [0.0, 12.312, 26.436], [0.0, 1.55, 28.581], [2.178, 3.07, 28.581], [2.178, 4.631, 26.436], [0.0, 12.312, 30.726], [0.0, 1.55, 32.87], [2.178, 3.07, 32.87], [2.178, 4.631, 30.726], [0.0, 6.151, 17.856], [0.0, 7.711, 20.001], [2.178, 9.231, 20.001], [2.178, 10.792, 17.856], [0.0, 6.151, 22.146], [0.0, 7.711, 24.291], [2.178, 9.231, 24.291], [2.178, 10.792, 22.146], [0.0, 6.151, 26.436], [0.0, 7.711, 28.581], [2.178, 9.231, 28.581], [2.178, 10.792, 26.436], [0.0, 6.151, 30.726], [0.0, 7.711, 32.87], [2.178, 9.231, 32.87], [2.178, 10.792, 30.726], [4.356, 12.312, 17.856], [4.356, 1.55, 20.001], [6.535, 3.07, 20.001], [6.535, 4.631, 17.856], [4.356, 12.312, 22.146], [4.356, 1.55, 24.291], [6.535, 3.07, 24.291], [6.535, 4.631, 22.146], [4.356, 12.312, 26.436], [4.356, 1.55, 28.581], [6.535, 3.07, 28.581], [6.535, 4.631, 26.436], [4.356, 12.312, 30.726], [4.356, 1.55, 32.87], [6.535, 3.07, 32.87], [6.535, 4.631, 30.726], [4.356, 6.151, 17.856], [4.356, 7.711, 20.001], [6.535, 9.231, 20.001], [6.535, 10.792, 17.856], [4.356, 6.151, 22.146], [4.356, 7.711, 24.291], [6.535, 9.231, 24.291], [6.535, 10.792, 22.146], [4.356, 6.151, 26.436], [4.356, 7.711, 28.581], [6.535, 9.231, 28.581], [6.535, 10.792, 26.436], [4.356, 6.151, 30.726], [4.356, 7.711, 32.87], [6.535, 9.231, 32.87], [6.535, 10.792, 30.726]]}, "superlattice_after_relaxing": {"cell_A": [[8.713, 0.0, 0.0], [0.0, 12.322, 0.0], [0.0, 0.0, 33.943]], "symbols": ["In", "As", "In", "As", "In", "P", "In", "As", "In", "As", "In", "As", "In", "As", "In", "P", "In", "As", "In", "As", "In", "As", "In", "As", "In", "As", "In", "P", "In", "P", "In", "P", "In", "As", "In", "As", "In", "P", "In", "As", "In", "As", "In", "As", "In", "As", "In", "P", "In", "As", "In", "As", "In", "As", "In", "As", "In", "As", "In", "P", "In", "P", "In", "P", "Cd", "Se", "Cd", "Se", "Cd", "Se", "Cd", "Se", "Cd", "Se", "Cd", "Se", "Cd", "Se", "Cd", "Se", "Cd", "Se", "Cd", "Se", "Cd", "Se", "Cd", "Se", "Cd", "Se", "Cd", "Se", "Cd", "Se", "Cd", "Se", "Cd", "Se", "Cd", "Se", "Cd", "Se", "Cd", "Se", "Cd", "Se", "Cd", "Se", "Cd", "Se", "Cd", "Se", "Cd", "Se", "Cd", "Se", "Cd", "Se", "Cd", "Se", "Cd", "Se", "Cd", "Se", "Cd", "Se", "Cd", "Se"], "positions_A": [[8.675, 12.285, 1.128], [8.708, 1.614, 3.184], [2.181, 3.144, 3.149], [2.179, 4.693, 1.025], [8.712, 12.341, 5.311], [8.705, 1.602, 7.348], [2.13, 3.088, 7.356], [2.18, 4.72, 5.274], [-0.001, 6.174, 1.119], [8.706, 7.854, 3.149], [2.176, 9.373, 3.204], [2.178, 10.848, 1.03], [8.708, 6.242, 5.245], [8.706, 7.844, 7.338], [2.222, 9.311, 7.322], [2.177, 10.885, 5.285], [4.395, 12.284, 1.102], [4.361, 1.613, 3.148], [6.532, 3.15, 3.156], [6.534, 4.691, 1.027], [4.356, 12.318, 5.249], [4.361, 1.613, 7.335], [6.58, 3.097, 7.351], [6.533, 4.722, 5.274], [4.357, 6.175, 1.145], [4.363, 7.852, 3.186], [6.537, 9.401, 3.181], [6.536, 10.862, 1.073], [4.362, 6.267, 5.313], [4.364, 7.84, 7.35], [6.492, 9.345, 7.354], [6.535, 10.887, 5.287], [8.667, 12.378, 9.404], [8.705, 1.604, 11.55], [2.184, 3.131, 11.549], [2.18, 4.722, 9.438], [8.712, 12.349, 13.687], [8.714, 1.586, 15.727], [2.139, 3.021, 15.664], [2.179, 4.731, 13.659], [-0.0, 6.249, 9.441], [8.703, 7.841, 11.547], [2.173, 9.358, 11.591], [2.176, 10.89, 9.441], [8.71, 6.252, 13.654], [8.714, 7.802, 15.768], [2.215, 9.243, 15.625], [2.177, 10.893, 13.664], [4.401, 12.354, 9.44], [4.364, 1.602, 11.556], [6.529, 3.147, 11.566], [6.532, 4.722, 9.441], [4.357, 12.326, 13.664], [4.355, 1.577, 15.769], [6.574, 3.014, 15.673], [6.533, 4.732, 13.677], [4.356, 6.277, 9.4], [4.365, 7.841, 11.542], [6.538, 9.396, 11.536], [6.535, 10.883, 9.43], [4.359, 6.274, 13.679], [4.356, 7.815, 15.721], [6.498, 9.238, 15.605], [6.536, 10.893, 13.642], [0.001, 12.344, 17.727], [0.0, 1.462, 19.976], [2.18, 2.984, 19.989], [2.189, 4.573, 17.838], [-0.001, 12.228, 22.124], [-0.0, 1.461, 24.276], [2.178, 2.985, 24.276], [2.18, 4.547, 22.13], [-0.001, 12.227, 26.427], [0.002, 1.46, 28.58], [2.178, 2.986, 28.566], [2.179, 4.546, 26.421], [-0.002, 12.208, 30.717], [-0.009, 1.475, 32.868], [2.179, 3.053, 32.93], [2.179, 4.538, 30.715], [-0.0, 6.144, 17.792], [-0.001, 7.613, 20.013], [2.177, 9.129, 19.98], [2.169, 10.732, 17.842], [-0.0, 6.064, 22.159], [-0.001, 7.631, 24.295], [2.179, 9.149, 24.27], [2.177, 10.703, 22.118], [-0.0, 6.067, 26.435], [0.001, 7.623, 28.583], [2.179, 9.142, 28.56], [2.178, 10.706, 26.418], [-0.003, 6.056, 30.722], [-0.019, 7.667, 32.855], [2.177, 9.217, 32.933], [2.178, 10.691, 30.708], [4.356, 12.293, 17.824], [4.357, 1.464, 20.025], [6.534, 2.983, 19.991], [6.524, 4.572, 17.842], [4.357, 12.22, 22.158], [4.357, 1.464, 24.295], [6.535, 2.984, 24.274], [6.534, 4.548, 22.13], [4.358, 12.224, 26.436], [4.356, 1.463, 28.581], [6.535, 2.98, 28.555], [6.534, 4.547, 26.417], [4.36, 12.203, 30.708], [4.366, 1.476, 32.851], [6.534, 3.071, 32.918], [6.534, 4.537, 30.698], [4.357, 6.201, 17.692], [4.357, 7.612, 19.965], [6.536, 9.133, 19.972], [6.544, 10.73, 17.827], [4.357, 6.073, 22.124], [4.357, 7.628, 24.276], [6.534, 9.153, 24.277], [6.536, 10.7, 22.117], [4.357, 6.071, 26.427], [4.356, 7.621, 28.583], [6.535, 9.143, 28.584], [6.535, 10.702, 26.433], [4.359, 6.06, 30.731], [4.376, 7.666, 32.872], [6.536, 9.287, 33.021], [6.536, 10.686, 30.74]]}, "run_times": ["r²SCAN+rVV10 relaxation of a strained layer in VASP, 2 runs (4 to 32 atoms): 149 to 1,552 s each on 16 vCPUs (AMD EPYC).", "r²SCAN and HSE06 levels of a strained layer in VASP, 2 runs (4 to 32 atoms): 120 to 2,546 s each on 16 vCPUs (AMD EPYC).", "r²SCAN levels of a strained layer, without and with spin–orbit coupling, in VASP, 2 runs (4 to 32 atoms): 49 to 992 s each on 16 vCPUs (AMD EPYC).", "r²SCAN relaxation of the superlattice in VASP (128 atoms): 3,325 s on 60 vCPUs (Intel Xeon)."]}